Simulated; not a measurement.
{"formula": "Sr2LaCu2GaO7", "space_group": "Ima2", "property": "piezoelectric response", "method": {"name": "r²SCAN, from the Berry phases and stresses of strained cells, the Born charges and the vibrations at Γ, at 0 K, with those charges from Berry phases, and with the electronic permittivity in HSE06, in its magnetic order", "program": "dft", "known_error": "In our tests of r²SCAN on three crystals like wurtzite, d₃₃ was 2 to 20% from the measured one, and a soft crystal's coefficients, or those whose electrons' and atoms' parts largely cancel, can be much further off; none of those tests was on a magnet."}, "notes": ["Perturbation theory here doesn't take r²SCAN with spin, so the electronic permittivity, on which k² and g rest in part, is HSE06's. In our tests HSE06's electronic permittivity was 5% below the measured one in MnO, and 7 to 25% below PBEsol+U's in four oxides.", "The coefficients are the independent ones of one domain, in Voigt's notation, with x along a and y in the plane of a and b. e is for a held strain, and d for a free crystal. Both change sign in the inverted crystal.", "The remaining notes are on the crystal's structure and ground state.", "r²SCAN can choose the wrong magnetic order, or give one to a crystal that really has none."], "caution": "The crystal's structure or ground state is in some doubt; see the notes after the results.", "values": {"largest_longitudinal_e_C_per_m2": 0.67, "largest_longitudinal_d_pC_per_N": 4.0, "largest_shear_d_pC_per_N": 6.6, "size_of_hydrostatic_d_pC_per_N": 0.4, "largest_longitudinal_g_mV_m_per_N": 27.0, "largest_thickness_coupling_k2_percent": 1.3, "largest_shear_thickness_coupling_k2_percent": 2.0, "largest_clamped_film_e31f_C_per_m2": 0.58, "largest_harvesting_figure_GPa": 2.3, "e_C_per_m2": {"e15": 0.2, "e24": 0.04, "e31": 0.37, "e32": 0.0, "e33": -0.67}, "d_pC_per_N": {"d15": 3.9, "d24": 0.6, "d31": 3.5, "d32": 0.2, "d33": -4.0}, "elastic_constants_GPa": {"C11": 190, "C12": 84.2, "C13": 77.6, "C22": 216, "C23": 81.2, "C33": 237, "C44": 62.2, "C55": 51.2, "C66": 56.5}}, "structure": {"cell": {"a": 23.091, "b": 5.568, "c": 5.45}, "sites": [["Sr", "8c", 0.1532, 0.0179, 0], ["La", "4a", 0, 0, 0.0038], ["Cu", "8c", 0.078, 0.5012, 0.0041], ["Ga", "4b", 0.25, 0.5707, 0.9656], ["O", "4b", 0.25, 0.6263, 0.6219], ["O", "8c", 0.0679, 0.2481, 0.2528], ["O", "8c", 0.071, 0.7502, 0.7547], ["O", "8c", 0.1777, 0.0481, 0.5291]], "relaxed_in": "r²SCAN", "starting_structure": "a calculated one from the Materials Project"}, "ground_state": {"method": "r²SCAN", "program": "dft", "energy_above_hull_meV_per_atom": 0, "magnetic_order": "antiferromagnetic"}, "notes_on_the_results": {"notes": ["The longitudinal e is largest in size along c, at −0.67 C/m². Of that, +0.18 comes from the electrons with the atoms held, and −0.85 from the atoms' shifts.", "A plate's most nearly longitudinal thickness vibration has a coupling k² of up to 1.3%, with the plate's normal along c. Along it, the static permittivity with the cell held is 16.3, and the stiffness against stretching is 237 GPa. A shear thickness vibration's k² is up to 2.0%, with the normal along (x, y, z) = (0.57, 0.00, 0.82). Its motion is along (x, y, z) = (0.88, 0.00, −0.47), with an e of 0.41 C/m² in size and a stiffness at zero field of 64.0 GPa. The static permittivity along that normal is 14.9.", "In a film that its substrate holds in the plane, the transverse coefficient e₃₁,f, which is the charge on its faces for a stretch in the plane, is up to 0.58 C/m² in size, with the film's normal along c. With that normal, e₃₁,f is +0.58 C/m² for a stretch along (x, y, z) = (1.00, 0.00, 0.00), against +0.23 for one across that. Of the +0.58, −0.16 comes from the electrons with the atoms held, and +0.74 from the atoms' shifts. The harvesting figure e₃₁,f²/ε is up to 2.3 GPa, with the normal along c, where the film's relative permittivity is 16.6.", "In size, the largest longitudinal d is 4.0 pC/N, along c. The largest voltage coefficient g of a plate with electrodes on its faces, which is d over the free crystal's permittivity, both along its normal, is 27.0 mV m/N, along c. The largest shear coefficient of any cut is 6.6 pC/N in size, with the field along (x, y, z) = (0.53, 0.00, 0.85), and the shear in a plane that contains the field. The hydrostatic coefficient, which is the polarisation that an equal pressure on all sides gives, is 0.4 pC/N in size. For a field along the polar axis, in whichever sense gives the larger result, the least of the three principal strain coefficients is −3.5 pC/N.", "For comparison, the crystal was relaxed again and calculated wholly in PBEsol, with a U of 7 eV on Cu. Its volume there is 0.8% smaller. Its gap on the k-mesh is then 0.82 eV. That gives a largest longitudinal e of 0.85 C/m² and d of 5.4 pC/N. That relaxation, and any run in PBEsol with phonons or Berry phases, count in this record's times, but not in its values.", "The remaining notes are on the crystal's structure and ground state.", "Without a U, the gap in r²SCAN of a compound with moments on an open d shell can be several times too narrow."]}, "run_times": {"this_property": ["r²SCAN finite-difference Γ-point phonons with their ground state (26 atoms, 64 k-points, spin-polarised): 27 min on 16 vCPUs (AMD EPYC).", "r²SCAN single point with Berry-phase polarisation, 49 runs (26 atoms, spin-polarised): from 1.7 min (7×7×7 k-mesh) to 7.4 min (9×9×9 k-mesh) on 16 vCPUs, summing to 2.7 h.", "HSE06 single point (26 atoms, 25 k-points, spin-polarised): 1.7 min on 16 vCPUs (AMD EPYC).", "HSE06 DFPT permittivity and Born charges with their ground state (26 atoms, 25 k-points, further k-points of its own for the field's response, spin-polarised): 14 min on 32 vCPUs (AMD EPYC).", "PBEsol+U single point (26 atoms, 25 k-points, spin-polarised): 52 s on 4 vCPUs (AMD EPYC).", "PBEsol+U search for the lowest filling of the orbitals (26 atoms, 9 k-points, spin-polarised, light settings): 40 s on 4 vCPUs (AMD EPYC).", "PBEsol+U single point (26 atoms, 25 k-points, spin-polarised): 43 s on 4 vCPUs (AMD EPYC).", "PBEsol+U single point, 2 runs (26 atoms, spin-polarised): 50 s (147 k-points) and 59 s (192 k-points) on 16 vCPUs (AMD EPYC).", "PBEsol+U relaxation (26 atoms, 64 k-points, spin-polarised, 8 steps): 75 s on 16 vCPUs (AMD EPYC).", "PBEsol+U single point with band energies, 2 runs (26 atoms, 147 k-points, spin-polarised): 79 s (bands at 55 k-points) and 1.9 min (bands at 124 k-points) on 16 vCPUs (AMD EPYC).", "PBEsol+U DFPT Γ-point phonons, permittivity and Born charges with their ground state (26 atoms, 64 k-points, further k-points of its own for the field's response, spin-polarised): 14 min on 16 vCPUs (AMD EPYC).", "PBEsol+U single point with Berry-phase polarisation, 7 runs (26 atoms, 6×6×6 k-mesh, spin-polarised): 70 s to 2.9 min each on 16 vCPUs (AMD EPYC), summing to 13 min.", "Together these used 67 vCPU-hours."]}}